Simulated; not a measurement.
{"formula": "Al3O3N", "space_group": "R-3m", "property": "Seebeck coefficient against doping and temperature", "of": {"carriers": "electrons"}, "method": {"name": "Boltzmann equation at a constant relaxation time, on r²SCAN's bands with spin–orbit coupling", "program": "The DFT code and BoltzTraP2 26.3.1", "known_error": "In our only tests with gaps over 1 eV in r²SCAN, on three oxides and TiCoSb, whose gaps reach 2.2 eV, it fell short of all 14 measured coefficients, typically by a third."}, "notes": ["BoltzTraP2 interpolated the bands from 165 k-points that symmetry leaves distinct, and misses further points near the edges by about 1 meV.", "Each mass is that of one parabolic band with as many electrons and the same conductivity or Seebeck coefficient.", "The values without an axis are for grains of all orientations side by side.", "While one sign of carrier conducts, the coefficient depends on how the relaxation time changes with energy, and not on its length. The second set of values has scattering in proportion to the density of states, which in doped crystals missed measurements by more, nearly always falling short, and sometimes had the wrong sign.", "The highest power factor is sought among the dopings of 10¹⁷ to 10²¹ per cm³ that give the coefficient the carriers' own sign, and leave the Fermi level within 0.5 eV of the gap.", "Doping only moves the Fermi level in the static crystal's bands, which is crude at 10²¹ per cm³. Phonon drag and polarons are left out, and whether the crystal can be so doped or so heated isn't calculated.", "The remaining notes are on the crystal's structure and ground state.", "The gap in r²SCAN is typically 20 to 30% too narrow, by our tests."], "caution": "Some of these results are doubtful; see the notes after them.", "values": {"net_doping_per_cm3": [1e+18, 1e+19, 1e+20, 1e+21], "seebeck_coefficient_microvolt_per_K": {"300 K": [-371, -184, -54, null], "600 K": [-461, -267, -102, null], "900 K": [-515, -319, -141, null]}, "seebeck_coefficient_with_scattering_by_density_of_states_microvolt_per_K": {"300 K": [-322, -143, -33, null], "600 K": [-412, -220, -68, null], "900 K": [-464, -269, -99, null]}, "seebeck_coefficient_by_axis_microvolt_per_K": {"a": {"300 K": [-371, -184, -54, null], "600 K": [-462, -267, -102, null], "900 K": [-515, -319, -141, null]}, "c": {"300 K": [-371, -184, -54, null], "600 K": [-461, -267, -102, null], "900 K": [-514, -318, -140, null]}}, "conductivity_over_relaxation_time_1e18_per_ohm_m_s": {"300 K": [0.072, 0.71, 6.7, null], "600 K": [0.07, 0.69, 6.6, null], "900 K": [0.067, 0.67, 6.5, null]}, "conductivity_over_relaxation_time_by_axis_1e18_per_ohm_m_s": {"a": {"300 K": [0.074, 0.73, 6.9, null], "600 K": [0.071, 0.71, 6.8, null], "900 K": [0.069, 0.69, 6.7, null]}, "c": {"300 K": [0.068, 0.67, 6.3, null], "600 K": [0.066, 0.65, 6.2, null], "900 K": [0.064, 0.63, 6.1, null]}}, "fermi_level_above_the_conduction_band_bottom_eV": {"300 K": [-0.04, 0.03, 0.19, null], "600 K": [-0.15, -0.02, 0.18, null], "900 K": [-0.27, -0.08, 0.16, null]}, "conductivity_mass_in_electron_masses": {"300 K": [0.39, 0.4, 0.42, null], "600 K": [0.41, 0.41, 0.43, null], "900 K": [0.42, 0.42, 0.44, null]}, "seebeck_mass_in_electron_masses": {"300 K": [0.39, 0.39, 0.4, null], "600 K": [0.39, 0.39, 0.4, null], "900 K": [0.39, 0.39, 0.4, null]}, "highest_power_factor_over_relaxation_time_1e10_W_per_m_K2_s": {"300 K": 2.6, "600 K": 7.1, "900 K": 13}, "doping_at_that_power_factor_per_cm3": {"300 K": 2e+19, "600 K": 6e+19, "900 K": 1e+20}, "seebeck_coefficient_at_that_power_factor_microvolt_per_K": {"300 K": -130, "600 K": -132, "900 K": -136}, "gap_of_these_bands_eV": 4.99}, "structure": {"cell": {"a": 5.617, "c": 13.954}, "sites": [["Al", "3a", 0, 0, 0], ["Al", "6c", 0, 0, 0.3675], ["Al", "9d", 0.5, 0, 0.5], ["O", "18h", 0.1579, 0.8421, 0.0826], ["N", "6c", 0, 0, 0.2376]], "relaxed_in": "r²SCAN", "starting_structure": "a calculated one from the Materials Project"}, "ground_state": {"method": "r²SCAN", "program": "dft", "energy_above_hull_meV_per_atom": 57, "magnetic_order": "none"}, "notes_on_the_results": {"notes": ["The bands have a gap of 4.99 eV, against a gap of 4.99 eV without spin–orbit coupling.", "Within 0.3 eV of their bottom, the conduction bands have minima at Γ (one valley).", "A null Seebeck coefficient at one doping is where the Fermi level would lie over 0.5 eV beyond the gap, which wasn't calculated."]}, "run_times": {"this_property": ["r²SCAN+SOC single point with band energies, 3 runs (14 atoms, 4×4×4 k-mesh): from 8 s (bands at 44 k-points) to 12 s (bands at 102 k-points) on 16 vCPUs (AMD EPYC), summing to 29 s.", "BoltzTraP2, band interpolation and Boltzmann transport (14 atoms, 7 bands, 165 irreducible k-points): 4 s on 4 vCPUs (AMD EPYC).", "BoltzTraP2, band interpolation and search for valleys (14 atoms, 7 bands, 165 irreducible k-points): 3 s on 4 vCPUs (AMD EPYC).", "Together these used 8.2 vCPU-minutes."]}}